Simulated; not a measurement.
{"formula": "Sr2Ir3AuSb4", "space_group": "P-4m2", "property": "electric field gradients and quadrupole couplings", "method": {"name": "r²SCAN", "program": "dft", "known_error": "These runs use's own PAW data, which differ from the ground state's."}, "notes": ["The gradients are for atoms at rest. Vzz is the tensor's principal value of largest size. A coupling is the size of eQVzz/h, for the isotope's tabulated quadrupole moment Q (Stone, IAEA, INDC(NDS)-0833, 2021). A site's number counts its element's sites in the structure's order.", "Spin–orbit coupling is left out, which can move the gradients at and beside Ir, Au and Sb. In our tests it moved some heavy elements' by next to nothing, and Bi's in Bi₂Se₃ by over half."], "caution": "Some of these results are doubtful; see the notes after them.", "structure": {"cell": {"a": 4.691, "c": 10.424}, "sites": [["Sr", "2g", 0, 0.5, 0.25], ["Ir", "1a", 0, 0, 0], ["Ir", "2g", 0, 0.5, 0.6159], ["Au", "1b", 0.5, 0.5, 0], ["Sb", "1c", 0.5, 0.5, 0.5], ["Sb", "1d", 0, 0, 0.5], ["Sb", "2g", 0, 0.5, 0.8661]], "relaxed_in": "r²SCAN", "starting_structure": "a calculated one from the Alexandria database"}, "values": {"sites": {"Sr": {"Vzz_1e21_V_per_m2": -1.16, "asymmetry": 0.15, "isotope": "87Sr", "quadrupole_coupling_size_MHz": 8.57, "highest_NQR_line_MHz": 1.43}, "Ir1": {"Vzz_1e21_V_per_m2": -0.64, "asymmetry": 0.0, "isotope": "191Ir", "quadrupole_coupling_size_MHz": 12.6, "highest_NQR_line_MHz": 6.31}, "Ir2": {"Vzz_1e21_V_per_m2": -5.05, "asymmetry": 0.05, "isotope": "191Ir", "quadrupole_coupling_size_MHz": 99.6, "highest_NQR_line_MHz": 49.8}, "Au": {"Vzz_1e21_V_per_m2": 2.13, "asymmetry": 0.0, "Vzz_axis": "along c", "isotope": "197Au", "quadrupole_coupling_size_MHz": 28.2, "highest_NQR_line_MHz": 14.1}, "Sb1": {"Vzz_1e21_V_per_m2": -11.7, "asymmetry": 0.0, "isotope": "121Sb", "quadrupole_coupling_size_MHz": 154, "highest_NQR_line_MHz": 46.2}, "Sb2": {"Vzz_1e21_V_per_m2": -12.0, "asymmetry": 0.0, "isotope": "121Sb", "quadrupole_coupling_size_MHz": 157, "highest_NQR_line_MHz": 47.1}, "Sb3": {"Vzz_1e21_V_per_m2": 6.46, "asymmetry": 0.24, "isotope": "121Sb", "quadrupole_coupling_size_MHz": 84.8, "highest_NQR_line_MHz": 25.2}}}, "ground_state": {"method": "r²SCAN", "program": "dft", "energy_above_hull_meV_per_atom": 107, "magnetic_order": "none"}, "notes_on_the_results": {"notes": ["At Au, a coarser mesh of k-points changes the gradient by 17%.", "By Löwdin's projections in the DFT code, Au's d orbitals hold 9.66 electrons, and dxy + dx²−y² − (dxz + dyz)/2 − dz² is 0.00, with z along the axis of Vzz. These counts move charge from anions to cations, so they compare only between sites with like neighbours, and to about 0.03 electron. A positive imbalance makes Vzz more positive, but uneven p orbitals, which aren't counted, often outweigh it.", "The gradient at Au is less sure than the known error says. Those of linear gold(I) were 11 to 38% too small, and those of square-planar gold(III) up to 1.9 mm/s off, most of all where the measured one is near zero.", "The gradient at Ir1 and Ir2 is less sure than the known error says.", "At Sr, Ir1, Ir2, Sb1, Sb2 and Sb3, a coarser mesh of k-points may change the gradient by up to a quarter, or by 0.04 × 10²¹ V/m² where it is small."]}, "run_times": {"this_property": ["r²SCAN single point with electric field gradients (10 atoms, 1,690 k-points): 2.3 min on 4 vCPUs (Intel Xeon).", "r²SCAN single point with electric field gradients on a coarser k-mesh as a check (10 atoms, 784 k-points): 72 s on 4 vCPUs (Intel Xeon).", "r²SCAN single point (10 atoms, 384 k-points): 73 s on 4 vCPUs (Intel Xeon).", "Together these used 19 vCPU-minutes."]}}